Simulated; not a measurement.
{"formula": "MgZr2TiN", "space_group": "P4/mmm", "property": "altermagnetism and spin splitting", "method": {"name": "r²SCAN", "program": "dft", "known_error": "Its classing of a given order agreed with a second analysis for all 137 antiferromagnets in our tests, so it is as sure as the calculated order and structure."}, "notes": ["The remaining notes are on the crystal's structure and ground state.", "r²SCAN can give a metal moments that are too large, or that the real one lacks, and can choose the wrong order."], "values": {"is_altermagnet": false, "largest_spin_moment_within_a_sphere_μB": 0.31}, "structure": {"cell": {"a": 4.581, "c": 4.097}, "sites": [["Mg", "1a", 0, 0, 0], ["Zr", "2e", 0, 0.5, 0.5], ["Ti", "1c", 0.5, 0.5, 0], ["N", "1d", 0.5, 0.5, 0.5]], "relaxed_in": "r²SCAN", "starting_structure": "a calculated one from the Alexandria database"}, "ground_state": {"method": "r²SCAN", "program": "dft", "energy_above_hull_meV_per_atom": 55, "magnetic_order": "antiferromagnetic"}, "notes_on_the_results": {"notes": ["In the calculated order, spins are parallel out to 4.10 Å, and opposed in all of the Ti–Ti pairs at 4.58 Å and in all at 6.15 Å. The real crystal's pattern can be another.", "It isn't an altermagnet, since a translation takes one spin's atoms to the other's, which makes the two spins' bands the same at every k-point. None of the orders that were searched is one."]}}